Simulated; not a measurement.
{"formula": "C10H24Mn2O14", "space_group": "P-1", "property": "refractive index and optical absorption", "method": {"name": "r²SCAN+rVV10 by independent particles, moved to HSE06's gap, without excitons, local fields, phonons or spin–orbit coupling", "program": "dft", "known_error": "We have no test on magnets, and in our tests on 54 other crystals with direct gaps over 1.2 eV, it missed the refractive index measured below the gap by 3% on average."}, "notes": ["In a magnet one shift for all transitions is crude, and those within an ion's own shell, which colour many such crystals, are missing. Local fields would lower the index and the absorption most for light polarised perpendicular to its layers. In our tests on four layered semiconductors, that index less the one within the layers was 0.2 to 0.6 too high, so a large birefringence may be half the real one, and a small one many times too small or of the wrong sign.", "The onsets share the error of HSE06's gap. We have no test on such salts of divalent manganese, and in our tests on ten ionic halides without moments, to which it gave 4 to 6 eV, HSE06 was 1.1 to 2.6 eV narrower than the measured band gap.", "Coordinates of k are in the reciprocal axes of the conventional cell.", "The remaining notes are on the crystal's structure and ground state.", "Without a U, the gap in r²SCAN+rVV10 of a compound with moments on an open d shell can be several times too narrow.", "r²SCAN+rVV10 can choose the wrong magnetic order, or give one to a crystal that really has none."], "structure": {"cell": {"a": 7.569, "b": 7.818, "c": 7.77, "alpha": 85.07, "beta": 81.72, "gamma": 70.67}, "sites": [["Mn", "2i", 0.2207, 0.1571, 0.1176], ["H", "2i", 0.0157, 0.3519, 0.8566], ["H", "2i", 0.0624, 0.8149, 0.089], ["H", "2i", 0.1898, 0.0932, 0.7359], ["H", "2i", 0.1937, 0.9201, 0.6477], ["H", "2i", 0.2048, 0.4515, 0.4888], ["H", "2i", 0.3001, 0.3737, 0.6835], ["H", "2i", 0.3165, 0.0908, 0.4469], ["H", "2i", 0.3031, 0.5795, 0.9399], ["H", "2i", 0.3434, 0.5208, 0.1542], ["H", "2i", 0.3663, 0.6836, 0.4412], ["H", "2i", 0.4435, 0.6331, 0.6465], ["H", "2i", 0.5081, 0.0779, 0.3279], ["C", "2i", 0.0787, 0.6237, 0.698], ["C", "2i", 0.2511, 0.4956, 0.5998], ["C", "2i", 0.405, 0.5677, 0.0303], ["C", "2i", 0.4101, 0.756, 0.0552], ["C", "2i", 0.411, 0.5725, 0.5382], ["O", "2i", 0.0405, 0.44, 0.2106], ["O", "2i", 0.0491, 0.7928, 0.6915], ["O", "2i", 0.0525, 0.2221, 0.9003], ["O", "2i", 0.2509, 0.88, 0.0826], ["O", "2i", 0.2629, 0.0074, 0.6456], ["O", "2i", 0.3694, 0.1289, 0.3319], ["O", "2i", 0.4356, 0.2166, 0.9473]], "relaxed_in": "r²SCAN+rVV10", "starting_structure": "a measured one from the Crystallography Open Database"}, "values": {"refractive_index_at_long_wavelengths": 1.55, "electronic_permittivity": 2.42, "refractive_index_at_589_nm": 1.57, "refractive_index_at_589_nm_by_polarisation": {"at 14° from c": 1.49, "at 30° from b": 1.58, "at 24° from a": 1.62}, "birefringence_at_long_wavelengths": 0.121, "birefringence_at_589_nm": 0.128, "abbe_number": 66, "onset_of_direct_absorption_at_1_per_μm_eV": 5.24, "onset_above_band_gap_eV": 0.03, "onset_of_direct_absorption_at_10_per_μm_eV": 5.86, "direct_absorption_at_589_nm_per_μm": 0, "efficiency_of_an_ideal_solar_cell_0.5_μm_thick_by_direct_absorption_percent": 0.0}, "ground_state": {"method": "r²SCAN+rVV10", "program": "dft", "energy_above_hull_meV_per_atom": 67, "magnetic_order": "antiferromagnetic"}, "notes_on_the_results": {"notes": ["Every transition is moved up by 1.90 eV, which makes the least direct gap 5.21 eV, as in HSE06. That is also its band gap, to within 0.02 eV.", "The transition across r²SCAN+rVV10's least direct gap, at the zone-boundary point k = (0.5, 0, 0.5), is weak: its Kane energy 2|p|²/m is 0.02 eV, as a mean over polarisations. No transition at that point up to 3.0 eV higher has a mean Kane energy of 1 eV.", "Some polarisation reaches 1 per μm at 5.21 eV, and at 6.69 eV all of them do, a spread of 1.48 eV. The first polarisation lies at 14° from a and the last at 13° from c, 82° apart. In between, the strongest absorption falls back to 0.40 per μm, at 5.42 eV.", "Up to 12 eV, the mean ε₂, smoothed, has peaks of 0.26 at 5.7 eV, 2.0 at 8.8 eV, 1.5 at 10.0 eV and 1.9 at 11.1 eV.", "The remaining notes are on the crystal's structure and ground state.", "Its volume ends 5% smaller than in the measured structure from which it began. The calculation leaves out thermal and zero-point expansion."]}, "run_times": {"this_property": ["HSE06 single point with band energies (50 atoms, 18 k-points, bands at 7 k-points, spin-polarised): 5.4 min on 16 vCPUs (Intel Xeon).", "r²SCAN+rVV10 single point with independent-particle optics, 2 runs (50 atoms, 120 k-points, spin-polarised): 3.8 min (1 k-point for the optics, 78 empty bands) and 50 min (121 empty bands) on 16 vCPUs (AMD EPYC).", "Together these used 16 vCPU-hours."]}}